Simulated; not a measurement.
{"formula": "Ba2Zn2GeSi", "space_group": "P-6m2", "property": "relaxed structure and formation energy", "method": {"name": "r²SCAN", "program": "dft", "known_error": "On alloys and other crystals with few anions or none in our tests, it missed measured formation enthalpies by 0.05 eV per atom and volumes by 1.5% on average. Its competing phases and elements may have used any of our builds. Put on one zero, their energies agreed within 0.13 meV per atom in nine of ten, but about one magnetic run in fifty ended in another state."}, "notes": ["A learned potential took the relaxation's first steps, and DFT finished it. No distortion of lower symmetry was looked for, except any that an order of spins or orbitals brings, so the crystal may be unstable against one.", "The hull is built from a list of measured and predicted phases of these elements, in the same method. Most of those were relaxed by a learned potential and then loosely by DFT, which in a few left the potential's cell as it was.", "The states at the Fermi level are averaged over about 0.1 eV.", "A label such as Zn1 counts that element's sites, in the structure's order.", "Our list of phases has no other structure of this formula, so none was compared."], "structure": {"cell": {"a": 4.386, "c": 9.82}, "sites": [["Ba", "2g", 0, 0, 0.2483], ["Zn", "1c", "1/3", "2/3", 0], ["Zn", "1f", "2/3", "1/3", 0.5], ["Ge", "1d", "1/3", "2/3", 0.5], ["Si", "1e", "2/3", "1/3", 0]], "relaxed_in": "r²SCAN", "before_relaxation": {"source": "a calculated one from the Open Quantum Materials Database", "space_group": "P-6m2", "cell": {"a": 4.433, "c": 9.809}, "sites": [["Ba", "2g", 0, 0, 0.2483], ["Zn", "1c", "1/3", "2/3", 0], ["Zn", "1f", "2/3", "1/3", 0.5], ["Ge", "1d", "1/3", "2/3", 0.5], ["Si", "1e", "2/3", "1/3", 0]]}}, "values": {"formation_energy_eV_per_atom": -0.531, "energy_above_hull_meV_per_atom": 1, "cohesive_energy_eV_per_atom": 3.13, "band_gap_eV": 0.0, "states_at_fermi_level_per_eV_per_atom": 0.19, "unenhanced_sommerfeld_coefficient_mJ_per_K2_per_mol_of_atoms": 0.44, "density_g_per_cm3": 5.14, "volume_Å3_per_atom": 27.27, "magnetic_order": "none", "dimensions_of_bonding": 3, "is_polar": false, "nearest_neighbours_Å": {"Zn–Ge": 2.53, "Zn–Si": 2.53, "Ba–Zn": 3.52}, "neighbours": {"Ba": "6 Zn (3 at 3.52 and 3 at 3.54 Å), 3 Si at 3.52 Å and 3 Ge at 3.54 Å", "Zn1": "3 Si at 2.53 Å and 6 Ba at 3.52 Å", "Zn2": "3 Ge at 2.53 Å and 6 Ba at 3.54 Å", "Ge": "3 Zn at 2.53 Å and 6 Ba at 3.54 Å", "Si": "3 Zn at 2.53 Å and 6 Ba at 3.52 Å"}, "lowest_mixture_of_other_formulas": [{"formula": "BaZnGe", "space_group": "P6_3/mmc", "share_of_atoms": 0.5, "formation_energy_eV_per_atom": -0.596, "structure_is_from": "the Materials Project"}, {"formula": "BaZnSi", "space_group": "P6_3/mmc", "share_of_atoms": 0.5, "formation_energy_eV_per_atom": -0.468, "structure_is_from": "the Materials Project"}], "energy_above_that_mixture_meV_per_atom": 1}, "notes_on_the_results": {"notes": ["The formation energy is relative to bcc Ba, hcp Zn, diamond Ge and diamond Si.", "The relaxed crystal is itself among the listed phases, one from OQMD.", "No lower state came from starting with parallel spins.", "Its electrons could fill whole bands, but these overlap the next by at least 0.75 eV."]}, "run_times": {"relaxation_and_ground_state": ["The learned potential PET-MAD, first guess at the structure, which DFT may not use (6 atoms): 11 s on 4 vCPUs (AMD EPYC).", "r²SCAN single point, 5 runs (6 atoms): from 7 s (256 k-points, light settings) to 13 s (256 k-points, spin-polarised, light settings) on 4 vCPUs (AMD EPYC), summing to 55 s.", "r²SCAN relaxation (6 atoms, 324 k-points, 4 steps): 21 s on 4 vCPUs (AMD EPYC).", "r²SCAN single point with band energies (6 atoms, 324 k-points, bands at 128 k-points): 23 s on 4 vCPUs (AMD EPYC).", "Together these used 7.3 vCPU-minutes."]}}